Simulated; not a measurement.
{"formula": "RbTlGeOSe2", "space_group": "C2/m", "property": "spin–orbit splittings at the band edges", "method": {"name": "r²SCAN with spin–orbit coupling", "program": "dft", "known_error": "In our tests on 11 semiconductors with no atom heavier than tellurium, r²SCAN's split-off energies were typically 5% under the measured ones (in Carrier and Wei, arXiv:cond-mat/0403409), while its gaps are usually too narrow, and its spin splittings have had only one test against measurement (Sakano et al., arXiv:1205.3005)."}, "notes": ["The bands, and so the gap, were made self-consistent with spin–orbit coupling, with no atom moved.", "The crystal has an inversion, which with time reversal keeps every level twofold, so no band's spins are split.", "Coordinates of k are in the reciprocal axes of the conventional cell.", "The remaining notes are on the crystal's structure and ground state.", "The gap in r²SCAN+rVV10 is typically 20 to 30% too narrow, by our tests."], "values": {"r²SCAN_gap_without_the_coupling_eV": 2.26, "r²SCAN_gap_with_the_coupling_eV": 2.16, "valence_top_at": "near k = (0.21, 0.52, −0.4)", "conduction_bottom_at": "near k = (0, 0.56, 0)", "valence_spin_splitting_meV": 0, "valence_spin_splitting_coefficient_α_eV_Å": 0, "conduction_spin_splitting_meV": 0, "conduction_spin_splitting_coefficient_α_eV_Å": 0}, "structure": {"cell": {"a": 13.086, "b": 6.61, "c": 9.914, "beta": 129.23}, "sites": [["Rb", "4i", 0.2147, 0, 0.1137], ["Tl", "4i", 0.1061, 0, 0.3816], ["Ge", "4i", 0.4021, 0, 0.8295], ["O", "4g", 0, 0.3075, 0], ["Se", "4i", 0.1904, 0, 0.7376], ["Se", "4i", 0.426, 0, 0.6199]], "relaxed_in": "r²SCAN+rVV10", "starting_structure": "a calculated one from the Open Quantum Materials Database"}, "ground_state": {"method": "r²SCAN+rVV10", "program": "dft", "energy_above_hull_meV_per_atom": 29, "magnetic_order": "none"}, "notes_on_the_results": {"notes": ["Without the coupling, neither edge is a threefold level that lies clear of the other bands, so no split-off energy is given.", "The remaining notes are on the crystal's structure and ground state.", "The crystal's relaxation began in space group P-1 with 12 atoms in the primitive cell, and ended within 0.03 Å of the higher symmetry of space group C2/m."]}, "run_times": {"this_property": ["r²SCAN single point (12 atoms, 40 k-points): 14 s on 4 vCPUs (AMD EPYC).", "r²SCAN single point (12 atoms, 120 k-points): 9 s on 16 vCPUs (AMD EPYC).", "r²SCAN single point with band energies, 3 runs (12 atoms, 40 k-points): from 7 s (bands at 30 k-points) to 19 s (bands at 156 k-points) on 16 vCPUs (AMD EPYC), summing to 37 s.", "r²SCAN+SOC single point with band energies (12 atoms, 40 k-points, with a search for the band edges over many further k-points): 28 s on 16 vCPUs (AMD EPYC).", "Together these used 21 vCPU-minutes."]}}